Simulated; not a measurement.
{"formula": "Y3Fe2Si3", "space_group": "Cmcm", "property": "plasma frequency and Fermi velocity", "method": {"name": "r²SCAN", "program": "The DFT code and BoltzTraP2 26.3.1", "known_error": "In our tests on 28 metals, its plasma frequencies missed the measured ones by 13% in the median and were mostly too high, most of all in the magnets Fe and FeSn, at 1.7 and 2.6 times the measured."}, "notes": ["BoltzTraP2 interpolated the bands from 350 irreducible k-points. The sums over the Fermi surface are at 300 K, without spin–orbit coupling. The plasma frequency is Drude's, unscreened. All electrons are taken to have one mean free path λ, which isn't calculated. Correlations that make electrons heavier are left out.", "These are the figures of the magnetic order that is given, and can change much with that order.", "The remaining notes are on the crystal's structure and ground state.", "r²SCAN puts the magnetic metals Cr, Fe and Co too low in energy beside many of their compounds, so one that has been made can seem unstable, most of all where that element is among its competing phases.", "r²SCAN can give a metal moments that are too large, or that the real one lacks, and can choose the wrong order."], "values": {"plasma_frequency_eV": 1.76, "rms_fermi_velocity_1e5_m_per_s": 2.48, "resistivity_times_mean_free_path_1e-16_ohm_m2": 41.0, "lowest_plasma_frequency_eV": 0.82, "highest_plasma_frequency_eV": 2.19, "resistivity_times_mean_free_path_along_best_axis_1e-16_ohm_m2": 27.3, "resistivity_times_mean_free_path_along_worst_axis_1e-16_ohm_m2": 164}, "structure": {"cell": {"a": 4.136, "b": 10.543, "c": 13.854}, "sites": [["Y", "4c", 0, 0.1342, 0.25], ["Y", "8f", 0, 0.4192, 0.1137], ["Fe", "8f", 0, 0.285, 0.5816], ["Si", "4c", 0, 0.8277, 0.25], ["Si", "8f", 0, 0.1184, 0.0386]], "relaxed_in": "r²SCAN", "starting_structure": "a calculated one from the Materials Project"}, "ground_state": {"method": "r²SCAN", "program": "dft", "energy_above_hull_meV_per_atom": 39, "magnetic_order": "antiferromagnetic"}, "notes_on_the_results": {"notes": ["The plasma frequency is 2.19 eV along a, 1.95 along b and 0.82 along c, with a root mean square of 1.76. On their own k-mesh, these sums have 0.36 states per eV and atom at the Fermi level.", "The resistivity times λ is 27.3 × 10⁻¹⁶ Ω m² along a, 32.7 along b and 164 along c, with a harmonic mean of 41.0."]}, "run_times": {"this_property": ["r²SCAN single point with band energies, 5 runs (16 atoms, 288 k-points, spin-polarised): from 64 s (bands at 60 k-points) to 3.9 min (bands at 320 k-points) on 16 vCPUs, summing to 12 min.", "BoltzTraP2, band interpolation and Boltzmann transport, 3 runs (16 atoms, 18 bands): from 4 s (60 irreducible k-points) to 6 s (350 irreducible k-points) on 4 vCPUs (AMD EPYC), summing to 14 s.", "Together these used 3.2 vCPU-hours."]}}